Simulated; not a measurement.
{"material": "amorphous SiO₂/largely crystalline HfO₂ with an oxide layer of 75% Al and 25% Gd", "family": "dipole layers between amorphous silica and largely crystalline hafnia", "design": {"dopant": "Al", "codopant": "Gd", "share": 25}, "added_cations_1e14_per_cm2": {"Al": 5.44, "Gd": 1.81}, "method": "Learned potentials made this structure. NEP89 quenched the two films, and PET-MAD relaxed them, and then, with every mass set to 25 u, melted the middle of the stack at 5000 K, held it at 3200 K for 4.5 ps, cooled it to 1400 K in 9 ps and then to 100 K, and relaxed it. r²SCAN in VASP at 420 eV (PAW, Γ point, dipole correction) then relaxed it for up to 12 steps, towards 0.12 eV/Å. Atoms tagged 0 stayed where the potentials put them, and those tagged 2 moved as one body. A threshold shift is the vacuum step of a blank, which is the same stack with a layer of HfO₂, less this stack's. The learned potential is poor for open 4f shells, so it melted Y in place of Gd, and only the DFT relaxation tells the two apart. There Gd is trivalent, with its 4f electrons held in the core, so their levels are left out of the gap. Our DFT code has no PAW file of Eu, Gd or Yb with 4f in the core, so VASP calculated these cells. The undoped ones are our DFT code's.", "check_against_measurements": "This method missed its check: for six elements, differences between mean shifts were 0.32 V off, where 0.25 was allowed and predicting no change gives 0.44. That supports a large change's direction, and not its size. The other quantities are unchecked. Measured with Al alone, in other stacks: +40 mV for each 10¹⁴/cm² (Suarez-Segovia et al., IEEE Electron Device Letters), and +0.12 V for 0.56 nm of its oxide (Zheng et al., IEEE Transactions on Electron Devices, 2022). Measured with Gd alone, in other stacks: about −0.35 V from a cap of unknown dose, though +0.11 V without the gate's silicon overlayer (Caraveo-Frescas et al., Applied Physics Letters, 2012).", "limits": "There is no silicon channel, gate metal or fixed charge, and the layer was put at the interface by hand. The potentials have no explicit long-range electrostatics. PET-MAD's energies favour large dipoles more than r²SCAN's do, so it probably exaggerates differences between layers. The slab's free faces can set its gap. The melt's height is fixed by an assumed volume for each oxide, which the added thickness mostly repeats.", "note": "This is one small glass. Its step scatters from glass to glass by 0.6 to 1.2 V, depending on the layer, so only the mean of many is a prediction. A state's shares are of its weight inside VASP's PAW spheres, and another division would give other shares.", "zero_of_the_shifts": "The blank only adds HfO₂ to HfO₂, which should shift nothing, yet its vacuum step lies 0.26 ± 0.05 V from that of the stack with no layer, for an unknown cause. So the zero of these shifts is unsure by about that much, and those from the blank were mostly more negative than the measured ones. This layer's mean shift is negative from the blank and positive from the stack with no layer, so the calculation doesn't show which way it moves a threshold.", "threshold_shift_of_all_cells_V": {"mean": -0.094, "standard_error": 0.076, "cells": 127, "mean_from_the_stack_with_no_layer": 0.171}, "r2SCAN": {"vacuum_step_hafnia_less_silica_eV": -1.559, "slab_gap_eV": 4.026, "highest_filled_state_shares": {"O": 0.94, "Si": 0.0, "Hf": 0.04, "Gd": 0.02, "Al": 0.01}, "lowest_empty_state_shares": {"O": 0.17, "Si": 0.0, "Hf": 0.82, "Gd": 0.01, "Al": 0.0}, "threshold_shift_V": 0.763, "largest_force_left_eV_per_angstrom": 0.157, "dopants": {"Al": {"effective_coordination_number": 4.52, "oxygen_bond_angstrom": 1.826, "share_of_its_oxygens_on_Si": 0.11, "share_of_its_oxygens_on_Hf": 0.79}, "Gd": {"effective_coordination_number": 5.56, "oxygen_bond_angstrom": 2.319, "share_of_its_oxygens_on_Si": 0.33, "share_of_its_oxygens_on_Hf": 0.83}}, "Si_O_Si_bridges": 44, "oxygens_on_one_Si": 8, "O_O_bonds": 0}, "structure_from_the_learned_potentials": {"cell_angstrom": [10.5, 10.5, 29.0], "elements": "O Si O O Si O O O Si O O O Si Si O O Si O O Si Si Si O O O O O O O Si Si O O Si O Si Si O Si O O O O O O O Si O O Si O Si O Si O Si O O O Si O O O Si O O Si Si O O O O O O Hf O O Hf O Hf O Hf O O Hf O O O O O O Hf O O Hf Hf O O Hf O Hf O O O O O O Hf Hf Hf O Hf O Hf Hf O Hf O O O O Hf O O O Hf Hf O O Hf O O O Hf O O Hf O O O Hf O O O O Gd O O O O Al O Al Gd O Al Al O O O Al O Al O", "tags": "11101001111001111000000001101101110011010000100011111010011010010000101122212222121121212211212111112211211111222112112211221221122212111222122111111111111111111111", "positions_angstrom": [[2.012, 1.402, 12.528], [9.658, 10.05, 12.197], [5.982, 6.184, 9.34], [5.727, 4.44, 7.532], [2.905, 8.313, 11.108], [9.86, 3.636, 6.132], [4.069, 10.345, 7.871], [7.764, 7.873, 10.748], [0.636, 2.042, 13.162], [6.782, 3.761, 9.82], [6.436, 7.548, 13.068], [3.89, 1.062, 5.529], [5.192, 7.603, 6.317], [5.911, 0.854, 11.36], [0.683, 5.093, 10.389], [3.204, 5.724, 9.327], [1.623, 6.13, 9.52], [2.062, 2.992, 5.881], [9.553, 6.292, 6.29], [6.739, 4.906, 8.69], [4.602, 10.347, 6.326], [10.162, 10.208, 6.758], [0.714, 2.523, 8.069], [4.682, 3.587, 5.444], [3.867, 2.398, 7.787], [8.361, 9.38, 12.905], [4.964, 9.483, 14.817], [0.279, 1.008, 5.961], [8.894, 2.202, 9.404], [8.567, 8.727, 9.618], [3.622, 2.554, 6.168], [1.661, 7.48, 10.435], [4.868, 1.156, 12.561], [7.161, 8.597, 12.092], [6.201, 0.14, 6.493], [4.479, 6.776, 9.16], [10.182, 6.232, 14.188], [0.67, 1.317, 10.418], [4.22, 1.172, 8.813], [3.129, 1.594, 9.948], [7.399, 4.626, 5.556], [4.439, 8.884, 5.619], [8.222, 4.952, 8.004], [5.248, 6.187, 5.522], [5.524, 1.062, 9.766], [1.017, 6.368, 7.998], [5.783, 4.693, 5.94], [9.318, 7.638, 8.626], [9.849, 5.894, 12.648], [10.273, 4.642, 11.672], [2.565, 9.861, 10.888], [2.137, 0.903, 10.982], [9.862, 1.098, 12.729], [8.778, 4.847, 6.457], [6.22, 9.78, 11.528], [7.301, 9.563, 6.996], [8.658, 9.953, 6.217], [0.563, 3.568, 12.588], [3.07, 8.024, 12.702], [10.303, 7.266, 7.382], [7.246, 1.803, 11.491], [10.142, 0.188, 8.312], [4.367, 7.405, 7.687], [7.946, 2.895, 10.521], [7.586, 9.566, 8.599], [0.325, 8.695, 6.728], [10.347, 1.604, 9.08], [0.586, 2.57, 6.453], [8.875, 3.964, 11.287], [6.732, 8.081, 6.594], [9.428, 9.755, 10.589], [4.255, 7.898, 10.307], [8.832, 9.473, 21.541], [5.333, 6.75, 21.74], [1.834, 8.225, 23.126], [5.947, 7.896, 18.525], [3.575, 1.829, 23.55], [0.08, 0.388, 22.02], [5.326, 4.221, 21.544], [0.08, 5.637, 22.027], [5.017, 5.117, 17.616], [5.335, 8.224, 23.131], [2.2, 5.756, 17.774], [9.976, 7.782, 14.597], [7.081, 0.386, 22.027], [3.416, 8.641, 18.578], [7.079, 1.826, 23.555], [7.113, 5.168, 19.937], [0.083, 9.52, 23.493], [1.831, 6.75, 21.738], [10.292, 5.493, 19.855], [5.24, 4.087, 19.392], [1.83, 1.501, 21.734], [2.506, 0.348, 17.706], [8.827, 2.973, 23.131], [1.883, 9.908, 19.357], [8.687, 4.517, 17.873], [10.423, 0.525, 17.229], [8.894, 0.687, 18.878], [3.161, 3.244, 16.05], [1.827, 2.972, 23.127], [7.086, 9.52, 23.503], [4.975, 5.238, 14.776], [3.098, 0.679, 15.207], [3.582, 7.08, 23.55], [5.725, 1.62, 15.315], [3.663, 0.201, 20.001], [5.211, 3.68, 16.034], [1.524, 8.243, 13.943], [3.991, 6.769, 18.112], [0.079, 1.826, 23.551], [3.581, 5.637, 22.025], [8.832, 6.751, 21.739], [3.603, 9.572, 16.418], [1.647, 1.661, 16.49], [8.83, 1.503, 21.738], [1.949, 4.333, 19.254], [0.655, 8.31, 18.831], [3.585, 9.523, 23.502], [0.084, 7.078, 23.554], [1.647, 8.984, 15.76], [9.538, 7.5, 19.369], [5.338, 9.471, 21.545], [5.331, 1.499, 21.741], [6.971, 6.758, 16.071], [8.834, 8.224, 23.128], [7.08, 5.636, 22.028], [3.67, 5.661, 19.884], [8.915, 7.029, 17.508], [3.58, 0.387, 22.024], [7.07, 4.269, 23.505], [1.837, 9.472, 21.54], [1.11, 3.277, 17.72], [5.327, 2.974, 23.13], [6.999, 0.274, 19.854], [0.16, 0.388, 19.908], [5.348, 9.737, 19.356], [8.821, 4.223, 21.547], [7.084, 7.076, 23.556], [1.827, 4.221, 21.544], [5.503, 7.133, 14.762], [0.072, 4.268, 23.501], [3.576, 4.272, 23.502], [7.243, 3.97, 16.007], [7.9, 1.307, 17.134], [1.588, 4.713, 15.973], [7.594, 9.374, 16.196], [3.459, 3.154, 19.37], [9.682, 5.258, 15.364], [8.546, 9.104, 18.6], [4.62, 0.688, 14.23], [1.353, 6.193, 14.289], [7.72, 3.023, 17.534], [9.914, 9.072, 16.473], [4.02, 7.509, 16.197], [8.239, 5.444, 16.448], [6.621, 0.39, 16.327], [5.3, 10.363, 17.437], [5.995, 2.884, 18.034], [0.517, 9.327, 12.695], [8.726, 4.346, 19.666], [0.727, 2.235, 14.777], [7.316, 8.048, 17.359], [8.562, 2.61, 19.259]]}, "structure_after_r2SCAN": {"cell_angstrom": [10.5, 10.5, 29.0], "elements": "O Si O O Si O O O Si O O O Si Si O O Si O O Si Si Si O O O O O O O Si Si O O Si O Si Si O Si O O O O O O O Si O O Si O Si O Si O Si O O O Si O O O Si O O Si Si O O O O O O Hf O O Hf O Hf O Hf O O Hf O O O O O O Hf O O Hf Hf O O Hf O Hf O O O O O O Hf Hf Hf O Hf O Hf Hf O Hf O O O O Hf O O O Hf Hf O O Hf O O O Hf O O Hf O O O Hf O O O O Gd O O O O Al O Al Gd O Al Al O O O Al O Al O", "tags": "11101001111001111000000001101101110011010000100011111010011010010000101122212222121121212211212111112211211111222112112211221221122212111222122111111111111111111111", "positions_angstrom": [[2.018, 1.371, 12.503], [9.657, 10.022, 12.194], [5.983, 6.183, 9.342], [5.727, 4.44, 7.532], [2.9, 8.308, 11.063], [9.86, 3.636, 6.132], [4.069, 10.345, 7.871], [7.786, 7.851, 10.712], [0.643, 2.022, 13.113], [6.773, 3.748, 9.809], [6.426, 7.457, 12.934], [3.89, 1.062, 5.529], [5.192, 7.603, 6.317], [5.925, 0.823, 11.294], [0.733, 4.984, 10.279], [3.23, 5.703, 9.31], [1.647, 6.086, 9.489], [2.062, 2.992, 5.881], [9.553, 6.292, 6.29], [6.739, 4.906, 8.69], [4.602, 10.347, 6.326], [10.162, 10.208, 6.758], [0.714, 2.523, 8.069], [4.682, 3.587, 5.444], [3.867, 2.398, 7.787], [8.343, 9.354, 12.88], [5.245, 9.581, 14.789], [0.279, 1.008, 5.961], [8.864, 2.16, 9.34], [8.579, 8.731, 9.603], [3.622, 2.554, 6.168], [1.67, 7.406, 10.458], [4.83, 1.138, 12.437], [7.16, 8.563, 12.042], [6.201, 0.14, 6.493], [4.479, 6.776, 9.16], [10.24, 6.104, 13.986], [0.665, 1.345, 10.423], [4.22, 1.172, 8.813], [3.143, 1.577, 9.955], [7.399, 4.626, 5.556], [4.439, 8.884, 5.619], [8.222, 4.952, 8.004], [5.248, 6.187, 5.522], [5.552, 1.057, 9.71], [1.017, 6.368, 7.998], [5.783, 4.693, 5.94], [9.318, 7.638, 8.626], [9.893, 5.877, 12.434], [10.304, 4.571, 11.546], [2.495, 9.833, 10.818], [2.131, 0.885, 10.96], [9.858, 1.072, 12.74], [8.778, 4.847, 6.457], [6.223, 9.75, 11.483], [7.301, 9.563, 6.996], [8.658, 9.953, 6.217], [0.583, 3.542, 12.527], [3.128, 8.04, 12.652], [10.303, 7.266, 7.382], [7.264, 1.755, 11.449], [10.142, 0.188, 8.312], [4.367, 7.405, 7.687], [7.933, 2.851, 10.468], [7.586, 9.566, 8.599], [0.325, 8.695, 6.728], [10.347, 1.604, 9.08], [0.586, 2.57, 6.453], [8.908, 3.884, 11.214], [6.732, 8.081, 6.594], [9.44, 9.75, 10.584], [4.254, 7.921, 10.271], [9.018, 9.227, 21.258], [5.518, 6.504, 21.457], [2.019, 7.978, 22.843], [6.044, 7.666, 18.285], [3.76, 1.583, 23.266], [0.265, 0.142, 21.736], [5.511, 3.975, 21.26], [0.265, 5.391, 21.743], [5.178, 4.963, 17.355], [5.52, 7.978, 22.847], [2.345, 5.509, 17.464], [10.02, 7.636, 14.424], [7.266, 0.14, 21.744], [3.521, 8.413, 18.284], [7.264, 1.58, 23.272], [7.328, 4.982, 19.667], [0.268, 9.274, 23.21], [2.016, 6.504, 21.455], [10.466, 5.238, 19.585], [5.406, 3.935, 19.118], [2.015, 1.254, 21.451], [2.604, 0.137, 17.526], [9.012, 2.727, 22.848], [2.019, 9.617, 19.134], [8.859, 4.2, 17.583], [10.511, 0.371, 16.985], [8.997, 0.457, 18.626], [3.309, 3.013, 15.866], [2.013, 2.726, 22.844], [7.271, 9.274, 23.22], [5.038, 4.967, 14.498], [3.095, 0.472, 15.017], [3.768, 6.834, 23.266], [5.773, 1.532, 15.151], [3.812, -0.079, 19.746], [5.326, 3.458, 15.825], [1.547, 8.131, 13.83], [4.058, 6.541, 17.824], [0.265, 1.579, 23.268], [3.766, 5.391, 21.742], [9.017, 6.504, 21.456], [3.725, 9.419, 16.235], [1.712, 1.442, 16.36], [9.015, 1.257, 21.454], [2.106, 4.144, 18.987], [0.758, 8.03, 18.66], [3.77, 9.276, 23.218], [0.269, 6.832, 23.271], [1.75, 8.772, 15.642], [9.613, 7.262, 19.179], [5.523, 9.225, 21.262], [5.516, 1.253, 21.458], [7.065, 6.453, 15.83], [9.019, 7.978, 22.844], [7.265, 5.39, 21.745], [3.833, 5.496, 19.612], [8.959, 6.744, 17.335], [3.765, 0.14, 21.741], [7.256, 4.022, 23.221], [2.022, 9.225, 21.257], [1.244, 3.052, 17.548], [5.512, 2.728, 22.846], [7.15, 0.017, 19.614], [0.307, 0.135, 19.636], [5.498, 9.498, 19.108], [9.007, 3.977, 21.263], [7.27, 6.83, 23.272], [2.013, 3.975, 21.261], [5.585, 6.805, 14.572], [0.258, 4.022, 23.217], [3.761, 4.025, 23.218], [7.356, 3.72, 15.749], [7.924, 0.985, 16.885], [1.672, 4.416, 15.626], [7.649, 9.064, 16.003], [3.641, 3.007, 19.099], [9.747, 5.073, 15.101], [8.715, 8.871, 18.382], [4.631, 0.65, 14.094], [1.413, 6.073, 14.069], [7.841, 2.729, 17.24], [9.957, 8.863, 16.314], [4.166, 7.375, 15.916], [8.347, 5.173, 16.216], [6.611, 0.059, 15.986], [5.374, 10.204, 17.267], [6.133, 2.71, 17.803], [0.528, 9.327, 12.693], [8.907, 4.095, 19.37], [0.808, 2.265, 14.714], [7.393, 7.731, 17.123], [8.68, 2.353, 19.007]]}, "run_times": ["melt and quench of 2 cells with the learned potential PET-MAD, 64 runs (164 atoms): 2,095 to 5,584 s each on 4 vCPUs (AMD EPYC, Intel Xeon).", "r²SCAN relaxation in VASP, 128 runs (164 atoms): 663 to 18,390 s each on 16 vCPUs (AMD EPYC, Intel Xeon).", "HSE06 single point in VASP, 4 runs (164 atoms): 1,049 to 1,639 s each on 16 vCPUs (AMD EPYC, Intel Xeon)."]}